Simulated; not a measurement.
{"formula": "Li5MnH8", "space_group": "Cmmm", "property": "band gap", "method": {"name": "HSE06, without phonons or spin–orbit coupling", "program": "dft", "known_error": "In our tests on 44 magnetic insulators of 3d metals, HSE06 missed the measured gap, mostly an edge of absorption, by 0.7 eV on average, and was usually too wide."}, "notes": ["Whether the gap is direct is judged in the zone of the magnetic cell, which is twice as large as the crystal's primitive cell and folds its bands.", "Excitations within a partly filled d shell can absorb light far below this gap.", "The remaining notes are on the crystal's structure and ground state.", "r²SCAN can choose the wrong magnetic order, or give one to a crystal that really has none."], "values": {"band_gap_eV": 2.85, "gap_type": "direct", "least_direct_gap_eV": 2.85}, "structure": {"cell": {"a": 5.524, "b": 7.844, "c": 5.69}, "sites": [["Li", "2a", 0, 0, 0], ["Li", "8m", 0.25, 0.25, 0.2417], ["Mn", "2d", 0, 0, 0.5], ["H", "4i", 0, 0.2503, 0], ["H", "4j", 0, 0.2093, 0.5], ["H", "8o", 0.2064, 0, 0.2904]], "relaxed_in": "r²SCAN", "starting_structure": "a calculated one, made by putting other elements into a structure from the Materials Project or the Crystallography Open Database and relaxing it with the learned potential PET-OMat"}, "ground_state": {"method": "r²SCAN", "program": "dft", "energy_above_hull_meV_per_atom": 27, "band_gap_eV": 0.85, "magnetic_order": "antiferromagnetic"}, "run_times": {"this_property": ["HSE06 single point with band energies (28 atoms, 30 k-points, bands at 4 k-points, spin-polarised): 30 s on 16 vCPUs (Intel Xeon)."]}}